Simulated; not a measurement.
{"property": "migration barrier of a dopant or an impurity", "host": "GeO2", "host_structure": "α-quartz", "guest": "Na", "defect": "interstitial Na", "charge": 1, "unpaired_electrons": 0, "choice_of_charge": "Only this charge was tried. It needn't be the stable one at a given Fermi level.", "definition": "The highest point of the lowest path that was found on which the guest can travel without end in at least one direction, counted from the defect's lowest form (a form is a relaxed local minimum), at a fixed charge and spin. As for diffusion in equilibrium, the path needn't pass through that form, though a guest that starts there has to get out of it first. The guest may take a host atom's site while that atom stays beside it (within 3.3 Å for the lowest form, unless the path has a lower one, and about 4.7 Å on the way, or 0.3 Å more in the larger cell). It leaves out the energy to form the defect, and any trapping at others.", "method": "Plane-wave PAW DFT in our DFT code, on the host's r²SCAN lattice, with the supercell fixed and all atoms free. Forms were relaxed from many starts and joined by climbing-image elastic bands, in r²SCAN at 420 eV, in 72 sites with one mean-value k-point. The search then went on from its low forms and hops in 243 sites with the Γ point. In all it took 73 relaxations and 39 bands in r²SCAN. r²SCAN's barrier is from single points on the deciding structures, at 520 eV with one mean-value k-point. HSE06's adds to each of those the change from r²SCAN to HSE06 in the 72-site cell, where both relaxed the forms and the bands. HSE06 had no search of its own. The barrier has no spin polarisation. Single points at 420 eV, with the searches' k-points, then tested the lowest form and the highest saddle against r²SCAN's triplet and, if that lay under 2.5 eV above, against a start with opposite spins. Warnings about magnetism can come from those. A charged cell has a uniform background, and no correction, which would nearly cancel in a barrier. There is no zero-point, thermal, spin–orbit or added dispersion term.", "known_errors": "Against measured barriers of interstitials, r²SCAN missed 13 in covalent semiconductors, mostly silicon, by 0.11 eV on average (at worst 0.75 too low); 5 of H, Li and He in TiO₂, SnO₂ and In₂O₃ by 0.42 eV on average (at worst 1.15 too low); and 10 loosely measured ones, most in nitrides, by 0.43 eV on average (at worst 1.15 too low). HSE06 did about as well. None was of a halogen or in HfO₂, ZrO₂ or Al₂O₃, and a measured barrier can include trapping or be along a harder direction. The search can miss a lower form or path. A second one, with other random starts and twice the effort, moved 3 of 97 barriers by over 0.1 eV. VASP, on the same structures, came within 0.02 eV of 18 r²SCAN barriers of closed-shell defects in hosts with a gap, on average, and 0.11 at worst.", "doubts": ["Some of these results are doubtful; see the notes after them."], "migration_barrier_eV": {"r2SCAN": 0.09, "HSE06": 0.08}, "r2SCAN_barrier_is_for_travel": "along [0 0 1]", "directions": {"about": "These are r²SCAN's as relaxed, and those by extent count from form A. Directions and planes are in the conventional cell, and stand for their equivalents, which together may span more dimensions than one path does. All but the lowest had a lighter search, and so are upper bounds.", "r2SCAN_barriers_by_extent_of_travel_eV": {"along [0 0 1]": 0.09, "in all three dimensions": 1.31}}, "path": {"about": "Structures and energies here are r²SCAN's as relaxed, before the final single points, and energies count from form A. A letter stands for all of a form's copies by symmetry, and a hop may be taken either way. Up to five of the lowest forms are listed, with those on the path. Other atoms than those named may lie well off their sites.", "forms": {"A": {"r2SCAN_energy_eV": 0.0, "is": "Na between the sites. Nearest to the guest are 2 O at 2.16 Å and 4 O at 2.38 to 2.52 Å."}, "B": {"r2SCAN_energy_eV": 0.03, "is": "Na between the sites. Nearest to the guest are 2 O at 2.16 Å and 4 O at 2.45 to 2.56 Å."}}, "hops": [{"hop": 1, "between": ["B", "A"], "largest_moves": "Na by 0.9 Å", "r2SCAN_energies_along_it_eV": [0.03, 0.04, 0.03, 0.01, 0.0]}, {"hop": 2, "between": ["B", "B"], "largest_moves": "Na by 2.0 Å", "r2SCAN_energies_along_it_eV": [0.03, 0.07, 0.09, 0.07, 0.03], "is_the_highest": true}], "a_sequence_of_hops_that_repeats": [1, 2, 1], "at_the_highest_saddle": "Nearest to the guest are 4 O at 2.17 to 2.22 Å."}, "r2SCAN_as_relaxed_by_sites_in_the_supercell_eV": {"72": 0.08, "243": 0.09, "72, for the larger cell's form and saddle": 0.08}, "structures": {"about": "The cells are the host's r²SCAN ones. The atoms are those within 4.5 Å of the guest, in Å from it, as r²SCAN relaxed them. The saddle needn't lie beside the lowest form.", "space_group": "P3_121 (152)", "conventional_cell_ang": [[4.986, 0.0, 0.0], [-2.493, 4.318, 0.0], [0.0, 0.0, 5.677]], "supercell_ang": [[-7.48, 12.955, 0.0], [-7.48, -12.955, 0.0], [0.0, 8.637, 17.032]], "lowest_form": ["Na 0.00 0.00 0.00", "O -1.37 -1.63 -0.40", "O 2.09 0.37 0.40", "O -0.52 1.87 1.39", "O -1.36 1.38 -1.39", "O 1.11 0.66 -2.16", "O -1.12 -0.64 2.16", "Ge -2.35 -1.15 0.99", "Ge 2.17 1.46 -0.99", "Ge -0.49 0.91 -2.86", "Ge -0.55 0.88 2.86", "O 1.02 -2.73 -1.44", "O 1.86 -2.24 1.44", "O -3.27 0.21 0.43", "O 1.46 2.94 -0.42", "Ge -0.62 -3.12 -0.95", "Ge 3.01 -1.03 0.95", "Ge -3.06 1.27 -0.96", "Ge 0.43 3.28 0.96", "O -1.06 -0.65 -3.37", "O 1.09 0.60 3.38", "O 3.94 -1.45 -0.45", "O -0.71 -4.14 0.45", "O -3.35 -2.41 1.59", "O 3.76 1.70 -1.58"], "highest_saddle": ["Na 0.00 0.00 0.00", "O -1.94 -0.81 0.51", "O 0.27 -2.09 -0.51", "O 0.45 1.73 -1.31", "O 1.27 1.25 1.31", "Ge -1.39 -2.41 0.00", "Ge 1.42 2.45 0.00", "O -1.72 0.33 -2.39", "O 1.15 -1.32 2.39", "Ge -1.19 1.94 -1.93", "Ge 2.28 -0.06 1.93", "O -2.03 2.43 -0.48", "O 3.12 -0.54 0.48", "Ge -2.87 -0.23 1.89", "Ge 1.24 -2.60 -1.89", "O -1.74 0.23 3.15", "O 1.07 -1.40 -3.15", "O -1.29 2.85 2.35", "O 3.11 0.30 -2.35", "O -2.17 -2.97 -1.43", "O -1.48 -3.37 1.43", "O 0.75 3.94 0.57", "O 3.04 2.62 -0.57", "O -3.84 1.10 1.34", "O 2.88 -2.78 -1.34", "Ge -1.18 1.78 3.74", "Ge 2.14 -0.14 -3.74", "Ge -3.70 2.21 -0.01", "Ge 3.76 -2.10 0.01"]}, "notes_on_the_results": {"doubts": ["1 of the search's elastic bands or relaxations gave no result, which could hide a lower path."]}, "warnings_in_any_run_including_those_set_aside": {"cutoff_below_recommended": "The cutoff of 420 eV is below the recommended 500 eV.", "neb_end_point": "The first end point is at least 0.029 eV higher than another geometry on the same side of the energy maximum, so the barrier from this end point is underestimated.", "lost_moment": "An atom or the cell lost its initial magnetic moment."}, "run_times": ["a first look at one charge, with several r²SCAN relaxations side by side, in our DFT code (73 atoms): 119 s on 16 vCPUs (AMD EPYC).", "a stretch of the search, which is many r²SCAN relaxations and elastic bands, in our DFT code, 2 runs (73 to 244 atoms): 1,900 to 3,301 s each on 16 vCPUs (AMD EPYC).", "r²SCAN single point, in our DFT code, 2 runs (73 atoms): 15 s each on 16 vCPUs (AMD EPYC).", "r²SCAN single point, at the higher cutoff and on the finer mesh, in our DFT code, 3 runs (244 atoms): 72 to 89 s each on 16 vCPUs (AMD EPYC).", "relaxations in r²SCAN and then in HSE06, in our DFT code, 2 runs (73 atoms): 51 to 54 s each on 16 vCPUs (AMD EPYC).", "elastic bands in r²SCAN and then in HSE06, with their ends' relaxations, in our DFT code (73 atoms): 301 s on 16 vCPUs (AMD EPYC).", "HSE06 single point, in our DFT code (73 atoms): 40 s on 16 vCPUs (AMD EPYC).", "r²SCAN single points that test a closed shell against spin-polarised states, in our DFT code, 3 runs (73 to 244 atoms): 39 to 145 s each on 16 vCPUs (AMD EPYC)."]}